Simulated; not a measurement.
{"formula": "C15H8FNO2", "space_group": "P-1", "property": "effective masses", "method": {"name": "r²SCAN+rVV10 without spin–orbit coupling or phonons, as the bare bands' conductivity masses, averaged over each edge's carriers at 300 K", "program": "The DFT code and BoltzTraP2 26.3.1"}, "notes": ["A carrier's mass is the harmonic mean over directions.", "The distance to the next band is the least at one k-point, among the states within 0.1 eV of the edge.", "A density-of-states mass gives the effective density of states at 300 K, and can lie under the conductivity mass where a band isn't parabolic.", "Coordinates of k are in the reciprocal axes of the conventional cell.", "The remaining notes are on the crystal's structure and ground state.", "In a crystal of molecules, the gap in r²SCAN+rVV10 was typically 35 to 45% narrower than by G₀W₀ in our tests."], "values": {"electron_mass_mₑ": 4.2, "electron_masses_by_direction_mₑ": {"at 17° from b": 2.2, "at 16° from the normal to the bc plane": 5.2, "at 10° from the normal to the ab plane": 17}, "electron_density_of_states_mass_mₑ": 4.0, "effective_density_of_conduction_states_at_300_K_per_cm3": 2e+20, "conduction_bottom_at": "zone-boundary point k = (0.5, 0, 0.5)", "distance_to_the_next_conduction_band_eV": 0.11, "hole_mass_mₑ": 5.6, "hole_masses_by_direction_mₑ": {"at 10° from b": 4.0, "at 17° from a": 6.1, "at 14° from the normal to the ab plane": 8.3}, "hole_density_of_states_mass_mₑ": 4.2, "effective_density_of_valence_states_at_300_K_per_cm3": 2.2e+20, "valence_top_at": "zone-boundary point k = (0, 0.5, 0)", "distance_to_the_next_valence_band_eV": 0.11}, "structure": {"cell": {"a": 5.343, "b": 9.145, "c": 10.964, "alpha": 83.53, "beta": 81.04, "gamma": 81.44}, "sites": [["C", "2i", 0.0197, 0.1294, 0.1363], ["C", "2i", 0.0406, 0.1992, 0.3374], ["C", "2i", 0.0561, 0.4217, 0.7895], ["C", "2i", 0.0678, 0.3635, 0.6756], ["C", "2i", 0.0877, 0.7764, 0.4595], ["C", "2i", 0.0936, 0.2627, 0.4431], ["C", "2i", 0.1135, 0.7287, 0.3395], ["C", "2i", 0.1335, 0.61, 0.1143], ["C", "2i", 0.1393, 0.2009, 0.2117], ["C", "2i", 0.171, 0.8755, 0.6182], ["C", "2i", 0.1932, 0.9429, 0.8161], ["C", "2i", 0.2754, 0.357, 0.4601], ["C", "2i", 0.2925, 0.9473, 0.691], ["C", "2i", 0.3042, 0.7613, 0.2413], ["C", "2i", 0.3095, 0.7009, 0.1319], ["H", "2i", 0.0907, 0.1313, 0.0382], ["H", "2i", 0.1499, 0.5653, 0.0256], ["H", "2i", 0.1942, 0.4936, 0.7996], ["H", "2i", 0.285, 0.9946, 0.8784], ["H", "2i", 0.3022, 0.2578, 0.1749], ["H", "2i", 0.3735, 0.4717, 0.5932], ["H", "2i", 0.4456, 0.8305, 0.2516], ["H", "2i", 0.4592, 0.9998, 0.6517], ["O", "2i", 0.247, 0.8622, 0.4934], ["O", "2i", 0.442, 0.4008, 0.3772], ["N", "2i", 0.2514, 0.3988, 0.5783], ["F", "2i", 0.4942, 0.7299, 0.0367]], "relaxed_in": "r²SCAN+rVV10", "starting_structure": "a measured one from the Crystallography Open Database"}, "ground_state": {"method": "r²SCAN+rVV10", "program": "dft", "energy_above_hull_meV_per_atom": 247, "magnetic_order": "none"}, "notes_on_the_results": {"notes": ["The remaining notes are on the crystal's structure and ground state.", "Its volume ends 7% smaller than in the measured structure from which it began. The calculation leaves out thermal and zero-point expansion."], "on_the_method": {"known_error": "We have no test on crystals of molecules or on bands as narrow as its electrons' and holes', whose masses depend strongly on the functional, and whose real carriers often hop as small polarons."}}, "run_times": {"this_property": ["r²SCAN+rVV10 single point with band energies, 5 runs (54 atoms, 20 k-points): from 17 s (bands at 58 k-points) to 46 s (bands at 320 k-points) on 16 vCPUs, summing to 2.4 min.", "BoltzTraP2, band interpolation and Boltzmann transport (54 atoms, 5 bands, 444 irreducible k-points): 4 s on 4 vCPUs (Intel Xeon).", "Together these used 39 vCPU-minutes."]}}